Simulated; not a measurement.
{"material": "I4₁/amd Sn(101) on I4/mmm In(101)", "family": "joints between two conductors", "design": {"substrate": "In", "film": "Sn", "fit": 1}, "method": "One abrupt interface between two stoichiometric slabs in vacuum, at 0 K, with the film strained to the substrate. Each crystal was relaxed beforehand in r²SCAN+rVV10 in VASP. The learned potential PET-MAD ranked its faces and endings, and with D3 chose the arrangement, and but for a ferromagnet set the film's thinning and inner displacements and each slab's far face, which DFT holds as they are. r²SCAN+rVV10 in our DFT code (PAW, 480 eV, dipole correction) relaxed up to 6 Å on each side of the interface, and the same atoms of each slab alone, for up to three pairs of endings. The values are those of the pair with the highest work of separation less what its two cuts cost in the potential.", "check_against_measurements": {"summary": "The works were compared with published values for 30 pairs. The 6 pairs of solid elements, whose values rest on estimated surface energies, were 0.27 J/m² off (root mean square), but the 24 of a metal on a carbide, nitride or boride, mostly measured as liquid drops and then raised by 28% (the median by which the solid metals' calculated surface energies exceed their liquids' measured surface tensions), were 1.3 J/m² too high on average, and their differences hardly beat predicting none (1.15 against 1.26 J/m²). The work functions of 41 faces, nearly all of elements, were 0.31 eV off, and 0.11 eV too low on average. Works between other compounds, and the distance, are unchecked. About a fifth of the library was added after this comparison: most of its magnets, ordered alloys and semimetals, every crystal of over 24 atoms, and those with Pr, Nd or a noble gas.", "properties": {"work of separation": {"bar": "missed, with an error in a change of 1.18 J/m², against a bar of 0.45 and 1.44 for predicting no change", "least_change_taken_as_resolved": "1.45 J/m²"}, "contact potential": {"bar": "missed, with an error in a change of 0.41 eV, against a bar of 0.30 and 0.82 for predicting no change", "least_change_taken_as_resolved": "0.45 eV"}}}, "warnings": ["Nothing tests whether the two crystals would react, or whether this interface could be grown. Other faces, endings or oxygen contents can give very different values."], "substrate": {"formula": "In", "space_group": "I4/mmm", "face": "(101)", "cells_in_the_ending": 1, "outer_planes_before_relaxing": "In, In at 2.7 Å", "bare_work_function_eV": 3.98}, "film": {"formula": "Sn", "space_group": "I4_1/amd", "face": "(101)", "cells_in_the_ending": 1, "outer_planes_before_relaxing": "Sn, Sn at 0.7 Å, Sn at 2.8 Å", "bare_work_function_eV": 4.41}, "fit": "2 cells of Sn(101) on 4 of In(101), with [010] along [10-1], in 38.1 Å² and 40 atoms; the film is strained by −0.5% and −1.2% in the plane and +1.0% along its normal", "values": {"work_of_separation_J_per_m2": 1.06, "shortest_distance_across_A": 2.94, "contact_potential_eV": 0.43}, "standard_errors": {}, "definitions": {"work_of_separation_J_per_m2": "The energy to part the interface into two relaxed slabs, with the film still strained.", "shortest_distance_across_A": "The shortest distance between an atom of the substrate and one of the film.", "contact_potential_eV": "The film's work function less the substrate's, on the bare faces that join."}, "search": ["the learned potential PET-MAD, with D3's dispersion, relaxed 32 placings, and has a work of separation of 0.99 J/m² for this one", "Sn ends, before relaxing and in one cell of its face, in Sn, Sn at 0.7 Å, Sn at 2.8 Å"], "other_endings": [], "bonding": "shortest distance across 2.94 Å (Sn–In, the film's atom first); contacts within 1.17 times their covalent radii and 0.7 Å of both atoms' shortest: Sn–In 13.1 per nm² at 2.94–3.28 Å", "structure": {"cell_A": [[0.0, 5.764, 0.0], [-6.614, 0.0, 0.0], [0.0, 0.0, 38.4]], "symbols": "In In In In In In In In In In In In In In In In In In In In Sn Sn Sn Sn Sn Sn Sn Sn Sn Sn Sn Sn Sn Sn Sn Sn Sn Sn Sn Sn", "substrate_atoms": 20, "positions_from_the_learned_potential_A": [[-3.31, 3.93, 6.65], [-1.65, 2.95, 9.35], [-1.65, 4.85, 11.98], [-3.3, 3.96, 14.7], [-4.82, 2.93, 17.6], [-1.65, 1.05, 6.65], [-6.61, 0.06, 9.35], [-0.0, 1.97, 11.98], [-1.74, 1.05, 14.55], [-3.46, 0.04, 17.42], [-0.0, 3.93, 6.65], [-4.96, 2.95, 9.35], [-4.96, 4.85, 11.98], [-6.49, 3.98, 14.59], [-1.44, 2.95, 17.09], [-4.96, 1.05, 6.65], [-3.31, 0.06, 9.35], [-3.31, 1.97, 11.98], [-5.0, 1.12, 14.77], [-0.28, 0.07, 17.21], [-5.47, 2.88, 31.75], [-1.73, 2.88, 31.02], [-4.07, 2.88, 29.03], [-0.38, 2.88, 28.25], [-2.58, 2.88, 26.17], [-5.5, 2.88, 25.44], [-1.08, 2.88, 23.35], [-4.03, 2.88, 22.64], [-6.18, 2.88, 20.5], [-2.49, 2.87, 19.89], [-2.16, 5.76, 31.75], [-5.04, 5.76, 31.02], [-0.76, 0.0, 29.03], [-3.68, 0.0, 28.25], [-5.89, 0.0, 26.17], [-2.2, 0.0, 25.44], [-4.36, 0.0, 23.35], [-0.67, 0.0, 22.65], [-2.9, 5.75, 20.53], [-5.8, 0.0, 19.94]], "relaxed_positions_A": [[-3.31, 3.93, 6.65], [-1.65, 2.95, 9.35], [-1.65, 4.85, 11.98], [-3.29, 4.0, 14.75], [-4.82, 2.9, 17.71], [-1.65, 1.05, 6.65], [-6.61, 0.06, 9.35], [0.0, 1.97, 11.98], [-1.75, 1.08, 14.59], [-3.44, 0.02, 17.47], [0.0, 3.93, 6.65], [-4.96, 2.95, 9.35], [-4.96, 4.85, 11.98], [-6.5, 4.01, 14.63], [-1.42, 2.96, 17.18], [-4.96, 1.05, 6.65], [-3.31, 0.06, 9.35], [-3.31, 1.97, 11.98], [-5.02, 1.17, 14.83], [-0.28, 0.07, 17.32], [-5.48, 2.87, 31.82], [-1.75, 2.87, 31.08], [-4.09, 2.88, 29.1], [-0.39, 2.88, 28.31], [-2.6, 2.88, 26.23], [-5.52, 2.88, 25.5], [-1.11, 2.88, 23.41], [-4.04, 2.88, 22.71], [-6.16, 2.87, 20.63], [-2.45, 2.86, 19.98], [-2.18, 5.75, 31.82], [-5.05, 5.75, 31.08], [-0.78, -0.01, 29.1], [-3.7, -0.01, 28.31], [-5.9, -0.01, 26.23], [-2.21, -0.0, 25.5], [-4.39, -0.01, 23.4], [-0.71, -0.01, 22.72], [-2.88, 5.74, 20.62], [-5.78, -0.01, 20.04]], "largest_force_eV_per_A": 0.019}, "run_times": ["structure search with the learned potential PET-MAD and D3 (40 atoms): 56 s on 16 vCPUs (AMD EPYC).", "r²SCAN+rVV10 relaxation of a slab in our DFT code, 3 runs (20 to 40 atoms): 22 to 108 s each on 16 vCPUs (AMD EPYC, Intel Xeon).", "r²SCAN+rVV10 single point of a slab in our DFT code, 3 runs (20 to 40 atoms): 21 to 90 s each on 16 vCPUs (AMD EPYC, Intel Xeon)."]}